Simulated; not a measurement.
{"formula": "MgHgSn2P4", "space_group": "I-4", "property": "point defect", "of": {"defect": "P vacancy"}, "method": {"name": "r²SCAN+rVV10 supercell at one k-point, searched from several starting structures in PBEsol, corrected for its size, and set against HSE06's band edges", "program": "VASP 6.6.1, with our DFT code for the band edges and the permittivity, and pydefect 0.10.1 for the correction", "known_error": "Seven anion vacancies' levels were 0.6 eV from measured ones on average; formation energies were 0.5 eV off for Schottky and Frenkel pairs, nearly all in halides, and a like calculation of neutral oxygen vacancies was 0.8 eV off."}, "notes": ["Charges from +3 to −1 were calculated, in a supercell of 48 atoms whose images lie 10.9 Å apart. There, at one mean-value k-point, away from Γ, VASP relaxed twelve defect structures with PBEsol, and then, with r²SCAN+rVV10, the best at each charge that the defect held. A relaxation stops, often at its first step in the second functional, once it is predicted to gain under 4 meV more in the first or 8 meV in the second, and that gain is counted. One that runs out of steps may have up to 50 meV left. The size correction (after Kumagai and Oba) uses a static permittivity of 13.6 to 13.9 by axis.", "The remaining notes are on the crystal's structure and ground state.", "Without spin–orbit coupling, a narrow gap in r²SCAN+rVV10 of a compound of Sb, Te, Hg or Tl can be too wide as well as too narrow."], "caution": "Some of these results are doubtful; see the notes after them.", "structure": {"cell": {"a": 5.889, "c": 11.505}, "sites": [["Mg", "2a", 0, 0, 0], ["Hg", "2c", 0, 0.5, 0.25], ["Sn", "2b", 0, 0, 0.5], ["Sn", "2d", 0, 0.5, 0.75], ["P", "8g", 0.2457, 0.2527, 0.6237]], "relaxed_in": "r²SCAN+rVV10", "starting_structure": "a calculated one from the Open Quantum Materials Database"}, "values": {"host_band_gap_eV": 1.35, "stable_charges": [1, 0, -1], "further_charges_may_be_stable": true, "transition_levels": [{"charges": "+1/0", "above_valence_band_eV": null, "below_conduction_band_eV": null}, {"charges": "0/-1", "above_valence_band_eV": 0.84, "below_conduction_band_eV": 0.51}], "formation_energy_with_fermi_level_at_valence_band_top_eV": {"+1": null, "0": 1.48, "-1": 2.33}, "formation_energy_with_fermi_level_in_mid_gap_eV": 1.48, "growth_for_these_energies": {"favours_the_defect": "most", "chemical_potentials_from_elements_at_0_K_eV": {"P": -0.18}, "in_equilibrium_with": ["the phases into which the crystal would decompose, in its place", "elemental Sn", "solid MgP₄ from the Materials Project", "solid MgSnP₂ from the Materials Project"]}, "opposite_growth": {"chemical_potentials_from_elements_at_0_K_eV": {"P": -0.13}, "in_equilibrium_with": ["the phases into which the crystal would decompose, in its place", "elemental Sn", "solid SnP from our own calculations"], "adds_to_formation_energy_eV": 0.06}, "unpaired_electrons": {"+1": 0, "0": 1, "-1": 0}}, "ground_state": {"method": "r²SCAN+rVV10", "program": "our DFT code", "energy_above_hull_meV_per_atom": 43, "magnetic_order": "none"}, "notes_on_the_results": {"notes": ["Aligned by the mean electrostatic potential, HSE06's valence-band top lies 0.23 eV below r²SCAN+rVV10's, and its conduction-band bottom 0.13 eV above r²SCAN+rVV10's, whose gap is 0.98 eV with the supercell's settings. These values leave out spin–orbit coupling, which narrows the ground state's gap by 0.02 eV. Unless it is said below, a deep level stays put while those edges move, so its depth changes by that edge's shift.", "It isn't clear whether one of its orbitals shifts with a band edge from r²SCAN to HSE06, which leaves its donor level (between 0.79 and 1.25 eV below the conduction-band bottom) unsettled.", "At a charge of +1, its 2 nearest Sn (at first 2.52 Å away) move about 0.3 Å inwards, its nearest Mg (at first 2.53 Å away) moves about 0.25 Å outwards, and its nearest Hg (at first 2.56 Å away) moves about 0.45 Å outwards. At a charge of 0, with one unpaired electron and 65% of the atoms' spin on two Sn and two P, its 2 nearest Sn (at first 2.52 Å away) move about 0.35 Å inwards, its nearest Mg (at first 2.53 Å away) moves about 0.05 Å outwards, and its nearest Hg (at first 2.56 Å away) moves about 0.45 Å outwards. At a charge of −1, its 2 nearest Sn (at first 2.52 Å away) move about 0.35 Å inwards, its nearest Mg (at first 2.53 Å away) moves about 0.35 Å inwards, and its nearest Hg (at first 2.56 Å away) moves about 0.45 Å outwards.", "These energies put the crystal 43 meV per atom above its competing phases of other formulas, so it is taken as level with them, which narrows the chemical potentials' range or fixes them.", "At a charge of +1 the defect can capture an electron from the conduction-band bottom, which frees 0.79 eV. Its luminescence isn't settled, since its level (+1/0) turns on whether one of its orbitals moves with a band edge, which is in doubt, so these numbers are only for information. The atoms then move, by 4.6 amu^½ Å in mass-weighted distance, and give 0.20 eV to phonons, so the emission peaks at 0.59 eV. Of that relaxation, 0.04 eV is the correction for the cell's size, mostly for the ions' polarisation beyond it. The motion and its forces are only those within the cell. By the forces that set off that motion, the phonons' mean energy is 24 meV, and so the Huang–Rhys factor is 8.4. That makes the band 0.16 eV wide at half its height in the cold, and 0.25 eV at 300 K. The two states' parabolas cross 0.44 eV up, which is the classical barrier to capture without light. Any error in HSE06's gap passes into these energies.", "These numbers aren't settled, and are only for information. With the Fermi level at the valence-band top, the formation energy came out at 0.92 eV at a charge of +1. Counted from the valence-band top, the runs put the level (+1/0) at 0.56 eV."]}, "run_times": {"this_property": ["Our DFT code, r²SCAN single point, 2 runs (8 atoms): 6 s (4×4×4 k-mesh) and 10 s (200 k-points) on 4 vCPUs (AMD EPYC).", "Our DFT code, r²SCAN single point with band energies, 2 runs (8 atoms, 4×4×4 k-mesh): 6 s (bands at 18 k-points) and 11 s (bands at 62 k-points) on 4 vCPUs (AMD EPYC).", "Our DFT code, HSE06 single point with band energies (8 atoms, 75 k-points, bands at 2 k-points): 27 s on 16 vCPUs (AMD EPYC 9R45).", "Our DFT code, r²SCAN single point with band energies (8 atoms, 5×5×5 k-mesh, bands at 4 k-points): 28 s on 4 vCPUs (AMD EPYC 7R43).", "Our DFT code, r²SCAN DFPT Γ-point phonons, permittivity and Born charges with their ground state (8 atoms, 128 k-points, 9×9×9 k-mesh for the density and further k-points of its own for the field's response): 85 s on 16 vCPUs (Intel Xeon).", "pydefect, finite-size charge corrections, 12 runs: 2 to 3 s each on 4 vCPUs (AMD EPYC), summing to 32 s.", "Its runs, timed or not, include those on the perfect crystal, and any on an element, but not those behind its hull of competing phases."]}}